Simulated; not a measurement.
{"formula": "C5H7Cl2N5O", "space_group": "Pnma", "property": "electric field gradients and quadrupole couplings", "method": {"name": "r²SCAN+rVV10", "program": "dft", "known_error": "In our tests on 74 crystals, 83 quadrupole couplings of various elements lay typically 10% from the measured ones, and within 25% four times in five, though small ones can be far off."}, "notes": ["The gradients are for atoms at rest. Vzz is the tensor's principal value of largest size. A coupling is the size of eQVzz/h, for the isotope's tabulated quadrupole moment Q (Stone, IAEA, INDC(NDS)-0833, 2021). A site's number counts its element's sites in the structure's order.", "Our tests had no ²H, and no ¹⁴N in a molecule. Where water or a CH₃, NH₃ or NH₄ group turns, a measured coupling is an average, and can be far smaller.", "The remaining notes are on the crystal's structure and ground state.", "In a crystal of molecules, the gap in r²SCAN+rVV10 was typically 35 to 45% narrower than by G₀W₀ in our tests."], "caution": "Some of these results are doubtful; see the notes after them.", "structure": {"cell": {"a": 13.596, "b": 6.391, "c": 9.8}, "sites": [["C", "4c", 0.0568, 0.25, 0.1903], ["C", "4c", 0.0942, 0.25, 0.408], ["C", "4c", 0.1798, 0.25, 0.3342], ["C", "4c", 0.1806, 0.25, 0.6127], ["C", "4c", 0.2736, 0.25, 0.3982], ["H", "4c", 0.0136, 0.25, 0.098], ["H", "4c", 0.0291, 0.25, 0.6042], ["H", "4c", 0.1183, 0.25, 0.7988], ["H", "4c", 0.205, 0.25, 0.1193], ["H", "4c", 0.2482, 0.25, 0.8], ["H", "4c", 0.3313, 0.25, 0.5929], ["H", "4c", 0.4445, 0.25, 0.1597], ["O", "4c", 0.3542, 0.25, 0.3439], ["N", "4c", 0.0185, 0.25, 0.3174], ["N", "4c", 0.0925, 0.25, 0.5467], ["N", "4c", 0.1537, 0.25, 0.1988], ["N", "4c", 0.1836, 0.25, 0.7464], ["N", "4c", 0.2646, 0.25, 0.5401], ["Cl", "4c", 0.3284, 0.25, -0.0002], ["Cl", "4c", 0.4657, 0.25, 0.677]], "relaxed_in": "r²SCAN+rVV10", "starting_structure": "a measured one from the Crystallography Open Database"}, "values": {"sites": {"C1": {"Vzz_1e21_V_per_m2": -3.15, "asymmetry": 0.39}, "C2": {"Vzz_1e21_V_per_m2": -2.08, "asymmetry": 0.33}, "C3": {"Vzz_1e21_V_per_m2": 2.09, "asymmetry": 0.23}, "C4": {"Vzz_1e21_V_per_m2": 1.93, "asymmetry": 0.74}, "C5": {"Vzz_1e21_V_per_m2": 2.69, "asymmetry": 0.99}, "H1": {"Vzz_1e21_V_per_m2": 2.71, "asymmetry": 0.07, "isotope": "2H", "quadrupole_coupling_size_MHz": 0.187, "highest_NQR_line_MHz": 0.144}, "H2": {"Vzz_1e21_V_per_m2": 2.86, "asymmetry": 0.2, "isotope": "2H", "quadrupole_coupling_size_MHz": 0.197, "highest_NQR_line_MHz": 0.158}, "H3": {"Vzz_1e21_V_per_m2": 2.93, "asymmetry": 0.21, "isotope": "2H", "quadrupole_coupling_size_MHz": 0.203, "highest_NQR_line_MHz": 0.163}, "H4": {"Vzz_1e21_V_per_m2": 2.4, "asymmetry": 0.15, "isotope": "2H", "quadrupole_coupling_size_MHz": 0.166, "highest_NQR_line_MHz": 0.131}, "H5": {"Vzz_1e21_V_per_m2": 3.1, "asymmetry": 0.17, "isotope": "2H", "quadrupole_coupling_size_MHz": 0.214, "highest_NQR_line_MHz": 0.169}, "H6": {"Vzz_1e21_V_per_m2": 2.42, "asymmetry": 0.22, "isotope": "2H", "quadrupole_coupling_size_MHz": 0.167, "highest_NQR_line_MHz": 0.135}, "H7": {"Vzz_1e21_V_per_m2": 2.82, "asymmetry": 0.11, "isotope": "2H", "quadrupole_coupling_size_MHz": 0.195, "highest_NQR_line_MHz": 0.152}, "O": {"Vzz_1e21_V_per_m2": -15.0, "asymmetry": 0.23, "isotope": "17O", "quadrupole_coupling_size_MHz": 9.26, "highest_NQR_line_MHz": 2.75}, "N1": {"Vzz_1e21_V_per_m2": -4.88, "asymmetry": 0.79, "isotope": "14N", "quadrupole_coupling_size_MHz": 2.41, "highest_NQR_line_MHz": 2.28}, "N2": {"Vzz_1e21_V_per_m2": -8.21, "asymmetry": 0.42, "isotope": "14N", "quadrupole_coupling_size_MHz": 4.06, "highest_NQR_line_MHz": 3.47}, "N3": {"Vzz_1e21_V_per_m2": -3.66, "asymmetry": 0.93, "isotope": "14N", "quadrupole_coupling_size_MHz": 1.81, "highest_NQR_line_MHz": 1.78}, "N4": {"Vzz_1e21_V_per_m2": -6.62, "asymmetry": 0.57, "isotope": "14N", "quadrupole_coupling_size_MHz": 3.27, "highest_NQR_line_MHz": 2.92}, "N5": {"Vzz_1e21_V_per_m2": -6.25, "asymmetry": 0.68, "isotope": "14N", "quadrupole_coupling_size_MHz": 3.09, "highest_NQR_line_MHz": 2.84}, "Cl1": {"Vzz_1e21_V_per_m2": -3.02, "asymmetry": 0.94, "Vzz_axis": "along b", "isotope": "35Cl", "quadrupole_coupling_size_MHz": 5.97, "highest_NQR_line_MHz": 3.39}, "Cl2": {"Vzz_1e21_V_per_m2": 3.89, "asymmetry": 0.64, "Vzz_axis": "towards a neighbouring H", "isotope": "35Cl", "quadrupole_coupling_size_MHz": 7.68, "highest_NQR_line_MHz": 4.1}}}, "ground_state": {"method": "r²SCAN+rVV10", "program": "dft", "energy_above_hull_meV_per_atom": 97, "magnetic_order": "none"}, "notes_on_the_results": {"notes": ["By Löwdin's projections, Cl1's p orbital along the axis of Vzz holds 1.97 electrons, and the two across it 1.88 each on average; Cl2's p orbital along the axis of Vzz holds 1.82 electrons, and the two across it 1.94 each on average. These counts move charge from anions to cations, so they compare only between sites with like neighbours, and to about 0.03 electron. In our tests an imbalance of under 0.2 electron followed the gradient poorly.", "Where the asymmetry is near 1, Vzz's sign and axis say little."]}, "run_times": {"this_property": ["r²SCAN+rVV10 single point with electric field gradients (80 atoms, 48 k-points): 35 s on 16 vCPUs (Intel Xeon).", "r²SCAN+rVV10 single point (80 atoms, 48 k-points): 39 s on 16 vCPUs (Intel Xeon).", "Together these used 20 vCPU-minutes."]}}